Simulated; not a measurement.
{"formula": "K2LiTe2", "space_group": "C2/m", "property": "refractive index and optical absorption", "method": {"name": "r²SCAN+rVV10 by independent particles, moved to HSE06's gap, without excitons, local fields, phonons or spin–orbit coupling", "program": "dft", "known_error": "In our tests on 54 crystals with direct gaps over 1.2 eV, it missed the refractive index measured below the gap by 3% on average, while Abbe numbers were about a quarter too high, and absorption near the edge was often only half the measured."}, "notes": ["Local fields, which are strong in a molecule or a molecular ion, would lower the index most along its bonds, and can halve the birefringence. If p, d or f levels of Te form a band edge, spin–orbit coupling mixes them, which can brighten a weak or forbidden transition, though not one that parity forbids, and can shrink the spread between polarisations.", "The onsets share the error of HSE06's gap. In our tests on 150 semiconductors to which it gave 1 to 4 eV, HSE06 missed the measured gap by 0.3 eV on average, and was up to about 1 eV too narrow in ionic ones.", "Coordinates of k are in the reciprocal axes of the conventional cell.", "The remaining notes are on the crystal's structure and ground state.", "The gap in r²SCAN+rVV10 is typically 20 to 30% too narrow, by our tests."], "caution": "Some of these results are doubtful; see the notes after them.", "structure": {"cell": {"a": 12.721, "b": 4.872, "c": 11.663, "beta": 108.37}, "sites": [["K", "4i", 0.0135, 0, 0.3441], ["K", "4i", 0.1738, 0, 0.0958], ["Li", "4i", 0.2602, 0, 0.5906], ["Te", "4i", 0.3267, 0, 0.3892], ["Te", "4i", 0.4668, 0, 0.106]], "relaxed_in": "r²SCAN+rVV10", "starting_structure": "a calculated one from the Alexandria database"}, "values": {"refractive_index_at_long_wavelengths": 2.21, "electronic_permittivity": 4.87, "refractive_index_at_589_nm": 2.65, "refractive_index_at_589_nm_by_polarisation": {"at 41° from a": 2.13, "along b": 2.13, "at 23° from c": 3.47}, "birefringence_at_long_wavelengths": 0.548, "birefringence_at_589_nm": 1.343, "abbe_number": null, "onset_of_direct_absorption_at_1_per_μm_eV": 2.24, "onset_above_band_gap_eV": 0.24, "onset_of_direct_absorption_at_10_per_μm_eV": 2.33, "direct_absorption_at_589_nm_per_μm": 0, "efficiency_of_an_ideal_solar_cell_0.5_μm_thick_by_direct_absorption_percent": 15.7}, "ground_state": {"method": "r²SCAN+rVV10", "program": "dft", "energy_above_hull_meV_per_atom": 63, "magnetic_order": "none"}, "notes_on_the_results": {"notes": ["Every transition is moved up by 0.52 eV, which makes the least direct gap 2.13 eV, as in HSE06. The band gap in HSE06 is 2.01 eV, and without phonons nothing is absorbed between the two.", "The transition across r²SCAN+rVV10's least direct gap, at the zone-boundary point k = (0, 0, 0.5), is weak: its Kane energy 2|p|²/m is 0.02 eV, as a mean over polarisations. The first transition at that point whose mean Kane energy is 1 eV or more lies 0.14 eV higher.", "Some polarisation reaches 1 per μm at 2.23 eV, and at 2.63 eV all of them do, a spread of 0.40 eV. The first polarisation lies at 28° from c and the last at 43° from a, 86° apart.", "Up to 9 eV, the mean ε₂, smoothed by 0.1 eV, has peaks of 4.8 at 2.5 eV, 2.8 at 4.1 eV, 9.1 at 5.4 eV and 6.3 at 6.5 eV.", "The mean index doesn't rise from 656 nm to 486, where it is 2.48 and 2.45, so it has no Abbe number.", "Sunlight (AM1.5G) offers 14.5 mA/cm² above the band gap of 2.01 eV, of which a film 500 nm thick on a mirror, with no reflection at its front, absorbs 10.0 by direct transitions. With only the radiative loss of a perfect absorber with that gap, a film's efficiency would be 15.7%.", "Spin–orbit coupling, which is left out, narrows the least direct gap by 0.12 eV, and may move the onsets by as much. The absorption at 589 nm could then be much stronger."]}, "run_times": {"this_property": ["HSE06 single point with band energies (10 atoms, 30 k-points, bands at 6 k-points): 29 s on 16 vCPUs (Intel Xeon).", "r²SCAN+rVV10 single point with independent-particle optics (10 atoms, 48 k-points, 24-point k-mesh for the optics, 112 bands, k·p interpolation between the k-points): 82 s on 4 vCPUs (Intel Xeon).", "r²SCAN+rVV10 single point with independent-particle optics (10 atoms, 48 k-points, 1 k-point for the optics, 21 empty bands): 47 s on 4 vCPUs (Intel Xeon).", "Together these used 16 vCPU-minutes."]}}